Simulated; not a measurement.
{"formula": "LiY2Si2", "space_group": "P4/mbm", "property": "relaxed structure and formation energy", "method": {"name": "r²SCAN", "program": "dft", "known_error": "On alloys and other crystals with few anions or none in our tests, it missed measured formation enthalpies by 0.05 eV per atom and volumes by 1.5% on average. Its competing phases and elements may have used one too. Put on one zero, their energies agreed within 0.13 meV per atom in nine of ten, but about one magnetic run in fifty ended in another state."}, "notes": ["A learned potential took the relaxation's first steps, and DFT finished it. No distortion of lower symmetry was looked for, except any that an order of spins or orbitals brings, so the crystal may be unstable against one.", "The hull is built from a list of measured and predicted phases of these elements, in the same method. Most of those were relaxed by a learned potential and then loosely by DFT, which in a few left the potential's cell as it was.", "In our tests the cohesive energies of 22 transition metals missed by 0.4 eV per atom on average, and a compound carries its elements' errors in proportion.", "The states at the Fermi level are averaged over about 0.1 eV.", "Our list of phases has no other structure of this formula, so none was compared."], "caution": "Some of these results are doubtful; see the notes after them.", "values": {"formation_energy_eV_per_atom": -0.708, "energy_above_hull_meV_per_atom": 53, "cohesive_energy_eV_per_atom": 4.54, "band_gap_eV": 0.0, "states_at_fermi_level_per_eV_per_atom": 0.53, "unenhanced_sommerfeld_coefficient_mJ_per_K2_per_mol_of_atoms": 1.25, "density_g_per_cm3": 3.71, "volume_Å3_per_atom": 21.59, "magnetic_order": "ferromagnetic", "kind_of_order_is_decided_in_this_method": true, "net_moment_μB_per_formula_unit": 0.74, "dimensions_of_bonding": 3, "is_polar": false, "nearest_neighbours_Å": {"Si–Si": 2.4, "Li–Si": 2.89, "Y–Si": 2.94}, "neighbours": {"Li": "4 Si at 2.89 Å and 8 Y at 3.37 Å", "Y": "6 Si (2 at 2.94 and 4 at 3.01 Å), 4 Li at 3.37 Å and 5 Y (1 at 3.65 and 4 at 3.75 Å)", "Si": "1 Si at 2.40 Å, 2 Li at 2.89 Å and 6 Y (2 at 2.94 and 4 at 3.01 Å)"}, "lowest_mixture_of_other_formulas": [{"formula": "LiYSi", "space_group": "P-62m", "share_of_atoms": 0.6, "formation_energy_eV_per_atom": -0.668, "structure_is_from": "the Materials Project"}, {"formula": "YSi", "space_group": "Cmcm", "share_of_atoms": 0.4, "formation_energy_eV_per_atom": -0.9, "structure_is_from": "the Materials Project"}], "energy_above_that_mixture_meV_per_atom": 53}, "structure": {"cell": {"a": 7.215, "c": 4.147}, "sites": [["Li", "2a", 0, 0, 0], ["Y", "4h", 0.1787, 0.6787, 0.5], ["Si", "4g", 0.3825, 0.8825, 0]], "relaxed_in": "r²SCAN", "before_relaxation": {"source": "a calculated one from the Materials Project", "space_group": "P4/mbm", "cell": {"a": 7.161, "c": 4.187}, "sites": [["Li", "2a", 0, 0, 0], ["Y", "4h", 0.1789, 0.6789, 0.5], ["Si", "4g", 0.3818, 0.8818, 0]]}}, "notes_on_the_results": {"notes": ["The formation energy is relative to bcc Li, hcp Y (ferromagnetic in r²SCAN, unlike the real metal; the moments lower it by about 40 meV per atom) and diamond Si.", "The relaxed crystal is itself among the listed phases, one from the Materials Project, and the Materials Project or the COD lists a sample in its space group.", "DFT often gives a metal weak moments that the real one lacks, so this one's may not be real."]}, "run_times": {"relaxation_and_ground_state": ["r²SCAN single point, 12 runs: from 4 s (10 atoms, 160 k-points, light settings) to 73 s (10 atoms, 160 k-points, spin-polarised, light settings) on 4 vCPUs, summing to 4.6 min.", "r²SCAN relaxation (10 atoms, 225 k-points, spin-polarised, 4 steps): 25 s on 4 vCPUs (Intel Xeon 6975P-C).", "r²SCAN relaxation, 2 runs (10 atoms): 5 s (180 k-points, 5 steps) and 10 s (400 k-points, spin-polarised, 4 steps) on 16 vCPUs (AMD EPYC).", "r²SCAN single point with band energies (10 atoms, 400 k-points, bands at 128 k-points, spin-polarised): 57 s on 4 vCPUs (Intel Xeon Platinum 8259CL).", "Together these used 28 vCPU-minutes."]}}